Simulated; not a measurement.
{"fragment": "AlH3(N(CH3)3)", "formula": "AlC3H12N", "face": "Pt(111)", "about": "Part of a network of reactions for the thermal atomic layer deposition of Pt on itself. The slab was cut from the crystal at rev-vdW-DF2's lattice (a = 3.954 Å), and is 6.8 Å thick, with its lowest 50% of atoms held. In rev-vdW-DF2's tests of this slab with Cl, CO and an adatom, a finer k-mesh than the energies' moved an energy of adsorption by up to 0.02 eV (1.5%), a wider cell (where the site was the same) by 0.03 eV (1.7%), and more held layers by 0.04 eV (2.7%), where the percentages are of those energies' mean size.", "method": "Plane-wave PAW DFT. rev-vdW-DF2 made the structures and vibrations, from starts that learned potentials proposed, and r²SCAN+rVV10, optB88-vdW and RPBE are single points on those structures. optB88-vdW is close kin to rev-vdW-DF2, so their agreement shows little, and RPBE has no dispersion, so it binds large fragments too weakly. A star marks what is adsorbed. Each fragment is alone in its cell on a clean face, where a film that grows is crowded and rough. Energies are electronic, with no zero-point energy unless they say so. The slab is Pt76, with its lowest 38 atoms held, in a cell of 1.29 nm² by 27.5 Å, with a dipole correction. Its k-mesh is 2×2 shifted for structures and 3×3 shifted for energies, which are extrapolated from a Gaussian smearing of 0.2 eV. Each energy had a search for lower electronic states. rev-vdW-DF2's also tested for a magnet, and the other methods have spin only where it found one. Free molecules and solids were relaxed in rev-vdW-DF2 too, in cells and meshes of their own, and each method has one cutoff for them and the slab. Atoms count as bonded within 1.22 times the sum of their covalent radii plus 0.1 Å, and hollows of different stacking aren't told apart. Wavenumbers are with the slab held still, so by the reduced mass the stretch of a bond to one of its atoms is too low, by up to about half where that atom is much the lighter.", "search": "The learned potential PET-MAD relaxed 112 starts, which were made by bringing the free molecule down onto the face, so a form that lies behind a barrier isn't among them. It then tried 96 changes to the lowest. Another learned potential relaxed 144 more starts. DFT relaxed 5 of the proposed structures. Its metal stayed off the slab. ", "known_errors": ["Against 9 binding energies of H, O and small molecules on Ru, Rh and Ir, derived from measurements, the mean absolute error was 0.33 eV (29% of the mean size) in rev-vdW-DF2, 0.49 (43%) in r²SCAN+rVV10, 0.33 (29%) in optB88-vdW and 0.29 (25%) in RPBE. In rev-vdW-DF2, all of them were too strong. RPBE's error is mostly that of NH₃ and two alkanes, which it binds too weakly or not at all. In rev-vdW-DF2, 7 differences between them of over 0.2 eV (0.61 on average) were 25% off, and 100% had the right sign. So rev-vdW-DF2 missed our pass mark (0.2 eV and 25%, with differences under 50% off and 85% right in sign). Trends between faces are barely tested. No measured case had a halogen, a precursor or a large ligand, or was on Mo or a compound.", "In all 26 whole reactions that were checked against tabulated enthalpies (of metal halides, carbonyls and RuO₄), all four methods put the way from the gaseous precursor to the film too far uphill, by a mean 1.6 to 1.9 eV a molecule (47% to 57% of the mean size). Their spread doesn't show this error, and how it's shared among the steps is unknown.", "A random 75 early fragments were searched again, about three times as hard and from another seed. In rev-vdW-DF2 that found a state over 0.1 eV lower (3% of a mean formation energy) in 6 of them, by at most 0.8 eV. The larger ones among them had had about 50 to 65 starts on PET-MAD, where later ones have 112."], "first_starts_that_became_something_else_on_PET-MAD": {"AlH(N(CH3)3)* + 2 H*": 42, "Al(N(CH3)3)* + 3 H*": 26}, "adsorption_energy_eV": {"reaction": "AlH3(N(CH3)3)(g) → AlH3(N(CH3)3)*", "rev-vdW-DF2": -0.49, "r²SCAN+rVV10": -0.62, "optB88-vdW": -0.58, "RPBE": 0.31, "range": "0.93 eV, 186% of their mean size (0.13 eV without RPBE)", "signs": "differ, but only by RPBE's"}, "formation_energy_eV": {"reaction": "Al(solid) + 3 CH4(g) + NH3(g) → AlH3(N(CH3)3)* + 1.5 H2(g)", "rev-vdW-DF2": 2.12, "r²SCAN+rVV10": 2.31, "optB88-vdW": 1.8, "RPBE": 3.69, "range": "1.89 eV, 76% of their mean size (0.51 eV without RPBE)", "signs": "agree"}, "desorption": {"about": "Whole, by detailed balance with an ideal gas, assuming that every collision sticks with no barrier, on 15 sites a nm². It may react sooner. The adsorbate's atoms vibrate harmonically on a rigid slab, with imaginary modes and those under 50 cm⁻¹ raised to that, which understates the entropy of what is loosely bound.", "°C": [200, 300, 400], "rev-vdW-DF2_zero_point_change_on_adsorbing_eV": -0.07, "free_energy_of_adsorption_at_10_Pa_eV": {"rev-vdW-DF2": [0.61, 0.84, 1.07], "r²SCAN+rVV10": [0.48, 0.71, 0.94], "optB88-vdW": [0.51, 0.74, 0.97]}, "log10_rate_constant_per_s": {"rev-vdW-DF2": [10.4, 11.3, 11.8], "r²SCAN+rVV10": [9.0, 10.1, 10.9], "optB88-vdW": [9.4, 10.4, 11.1], "range": [1.4, 1.2, 0.9]}, "unbound_at_this_structure_or_too_weakly_bound_for_a_rate_in": ["RPBE"]}, "in_rev-vdW-DF2": {"bonded": "no bond to the slab", "bonds_to_the_slab_Å": "none, and the nearest contact is 2.28 Å", "own_bonds_Å": {"Al1–N6": 2.12, "C2–N6": 1.47, "N6–C7": 1.47, "N6–C11": 1.47, "Al1–H15": 1.6, "Al1–H16": 1.6, "Al1–H17": 1.6}, "bader_charge_e": 0.12, "bader_charges_e": {"Al1": 2.22, "C2": 0.28, "N6": -1.1, "C7": 0.28, "C11": 0.28}, "work_function_eV": {"clean": 5.95, "with_it": 6.51}, "largest_move_of_a_slab_atom_Å": 0.01, "wavenumbers_cm-1": "27 30 44 69 70 72 148 215 217 254 261 297 298 407 407 463 500 501 727 735 737 816 993 993 1031 1060 1061 1162 1233 1234 1350 1350 1366 1390 1400 1400 1420 1420 1450 1800 1801 1820 2614 2619 2646 2995 2997 2999 3055 3058 3058", "structure_Å": "Al1 0.00 0.00 5.97; C2 0.87 -1.11 3.41; H3 0.47 -2.06 3.79; H4 0.90 -1.15 2.29; H5 1.89 -0.96 3.78; N6 0.01 0.00 3.85; C7 0.54 1.30 3.41; H8 1.56 1.43 3.79; H9 -0.10 2.11 3.78; H10 0.57 1.34 2.29; C11 -1.38 -0.19 3.41; H12 -1.76 -1.15 3.77; H13 -1.43 -0.19 2.28; H14 -2.01 0.64 3.78; H15 -0.61 -1.47 6.20; H16 -0.97 1.26 6.20; H17 1.57 0.20 6.20"}, "run_times": ["a search for a fragment's poses with the learned potential PET-MAD (93 atoms): 902 s on 16 vCPUs (AMD EPYC).", "relaxations with a learned potential, and not DFT (93 atoms): 28 s on one shared H100.", "rev-vdW-DF2 relaxation of a slab, 6 runs (76 to 93 atoms): 85 to 1,260 s each on 16 vCPUs (AMD EPYC, Intel Xeon).", "rev-vdW-DF2 single point on a slab, with a search for lower electronic states, 3 runs (76 to 93 atoms): 122 to 1,345 s each on 16 vCPUs (Intel Xeon).", "r²SCAN+rVV10 single point on a slab, with a search for lower electronic states, 2 runs (76 to 93 atoms): 477 s each on 16 vCPUs (AMD EPYC).", "optB88-vdW single point on a slab, with a search for lower electronic states, 2 runs (76 to 93 atoms): 189 to 224 s each on 16 vCPUs (AMD EPYC, Intel Xeon).", "RPBE single point on a slab, with a search for lower electronic states, 2 runs (76 to 93 atoms): 103 to 178 s each on 16 vCPUs (Intel Xeon).", "rev-vdW-DF2 force constants of an adsorbate by finite differences in the DFT code, 3 runs (93 atoms): 739 to 848 s each on 16 vCPUs (AMD EPYC)."]}